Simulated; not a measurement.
{"material": "P2₁3 PdGa(110) on R-3c Ni₃C(01-12)", "family": "joints between two conductors", "design": {"substrate": "Ni3C", "film": "PdGa", "fit": 1}, "method": "One abrupt interface between two stoichiometric slabs in vacuum, at 0 K, with the film strained to the substrate. Indices are on the axes of each space group's standard setting. Each crystal was relaxed beforehand in r²SCAN+rVV10 in VASP. The learned potential PET-MAD ranked its faces and endings, and with D3 chose the arrangement, and but for magnetic metals and some other magnets set the film's thinning and inner displacements and each slab's far face, which DFT holds as they are. r²SCAN+rVV10 in our DFT code (PAW, 480 eV, dipole correction) relaxed up to 6 Å on each side of the interface, and the same atoms of each slab alone, for up to three pairs of endings. The values are those of the pair with the highest work of separation less the cost of its two cuts, which is the potential's less what the bare slabs gain in DFT.", "check_against_measurements": {"summary": "The works were compared with published values for 30 pairs. The 6 pairs of solid elements, whose values rest on estimated surface energies, were 0.27 J/m² off (root mean square), but the 24 of a metal on a carbide, nitride or boride, mostly measured as liquid drops and then raised by 28% (the median by which the solid metals' calculated surface energies exceed their liquids' measured surface tensions), were 1.3 J/m² too high on average, and their differences hardly beat predicting none (1.15 against 1.26 J/m²). The work functions of 41 faces, nearly all of elements, were 0.31 eV off, and 0.11 eV too low on average. Works between other compounds, and the distance, are unchecked. About a fifth of the library was added after this comparison: most of its magnets, ordered alloys and semimetals, every crystal of over 24 atoms, and those with Pr, Nd or a noble gas.", "properties": {"work of separation": {"bar": "missed, with an error in a change of 1.18 J/m², against a bar of 0.45 and 1.44 for predicting no change", "least_change_taken_as_resolved": "1.45 J/m²"}, "contact potential": {"bar": "missed, with an error in a change of 0.41 eV, against a bar of 0.30 and 0.82 for predicting no change", "least_change_taken_as_resolved": "0.45 eV"}}}, "warnings": ["Nothing tests how far the two crystals would react in time, or whether this interface could be grown. Other faces, endings or oxygen contents can give very different values."], "caution": "Some of these results are doubtful; see the notes after them.", "substrate": {"formula": "Ni3C", "space_group": "R-3c", "lattice_lengths_A": [4.548, 4.548, 12.779], "face": "(01-12)", "cells_in_the_ending": 1, "outer_planes_before_relaxing": "Ni₂, Ni₂ at 1.1 Å, C₂ at 1.7 Å, Ni₂ at 2.3 Å", "on_the_relaxed_bare_face": "each element's outermost atom lies at a depth of 0.0 Å for Ni and 1.5 Å for C", "bare_work_function_eV": 4.6}, "film": {"formula": "PdGa", "space_group": "P2_13", "lattice_lengths_A": [4.889, 4.889, 4.889], "face": "(110)", "cells_in_the_ending": 1, "outer_planes_before_relaxing": "Ga, Ga at 0.4 Å, PdGa at 1.1 Å, Pd₂ at 2.0 Å", "on_the_relaxed_bare_face": "each element's outermost atom lies at a depth of 0.0 Å for Ga and 0.9 Å for Pd", "note": "The lattice lengths are the unstrained crystal's, and the bare levels the strained film's.", "bare_work_function_eV": 4.44}, "fit": "2 cells of PdGa(110) on 3 of Ni₃C(01-12), with [001] along [01-1-1], in 68.3 Å² and 160 atoms; the film is strained by +2.3% and −1.3% in the plane and −0.3% along its normal", "values": {"work_of_separation_J_per_m2": 3.68, "shortest_distance_across_A": 2.26, "contact_potential_eV": -0.16}, "standard_errors": {"work_of_separation_J_per_m2": 0.09, "contact_potential_eV": 0.2, "shortest_distance_across_A": 0.03}, "definitions": {"work_of_separation_J_per_m2": "The energy to part the interface into two relaxed slabs, with the film still strained.", "shortest_distance_across_A": "The shortest distance between an atom of the substrate and one of the film.", "contact_potential_eV": "The film's work function less the substrate's, on the bare faces that join.", "standard_errors": "Rough allowances for tied endings, a field in a slab, charge in r²SCAN's bands or a semimetal's gap on the k-mesh. They aren't statistical, and leave out the method's own error."}, "search": ["the learned potential PET-MAD, with D3's dispersion, relaxed 96 placings of 6 pairs of endings, and has a work of separation of 3.95 J/m² for this one", "Ni₃C ends, before relaxing and in one cell of its face, in Ni₂, Ni₂ at 1.1 Å, C₂ at 1.7 Å, Ni₂ at 2.3 Å", "PdGa ends, before relaxing and in one cell of its face, in Ga, Ga at 0.4 Å, PdGa at 1.1 Å, Pd₂ at 2.0 Å", "PdGa is chiral, and the search may have laid it in either hand"], "other_endings": ["in the same DFT with PdGa ending in Ga, PdGa at 0.6 Å, Pd₂ at 1.5 Å, PdGa at 2.4 Å, which ranks 0.07 J/m² behind: contact potential +0.23 eV and work of separation 3.50 J/m², with a bare work function of 4.83 eV for PdGa and Ga–Ni nearest across (its joined cell's furthest atom, of Ga, moved 1.00 Å)", "in the same DFT with PdGa ending in PdGa, Pd₂ at 0.9 Å, PdGa at 1.7 Å, Ga at 2.4 Å, which ranks 0.34 J/m² behind: contact potential +0.00 eV and work of separation 3.33 J/m², with a bare work function of 4.60 eV for PdGa and Ga–Ni nearest across (its joined cell's furthest atom, of Ga, moved 2.27 Å; less sure, for a rearranged joined cell)", "another pair of endings ties with the first, in this ranking or in the potential's alone, so its values could have come first"], "bonding": "shortest distance across 2.26 Å (Ga–Ni, the film's atom first); contacts within 1.17 times their covalent radii and 0.7 Å of both atoms' shortest: Ga–Ni 33.7 per nm² at 2.26–2.84 Å, Pd–Ni 13.2 per nm² at 2.50–3.04 Å", "structure": {"cell_A": [[0.0, 5.004, 0.0], [-13.644, 0.0, 0.0], [0.0, 0.0, 40.32]], "symbols": "Ni Ni C C Ni Ni Ni Ni Ni Ni C C Ni Ni Ni Ni Ni Ni C C Ni Ni Ni Ni Ni Ni C C Ni Ni Ni Ni Ni Ni C C Ni Ni Ni Ni Ni Ni C C Ni Ni Ni Ni Ni Ni C C Ni Ni Ni Ni Ni Ni C C Ni Ni Ni Ni Ni Ni C C Ni Ni Ni Ni Ni Ni C C Ni Ni Ni Ni Ni Ni C C Ni Ni Ni Ni Ni Ni C C Ni Ni Ni Ni Pd Ga Pd Pd Pd Ga Ga Ga Pd Ga Pd Pd Pd Ga Ga Ga Pd Ga Pd Pd Pd Ga Ga Ga Pd Ga Pd Pd Pd Ga Ga Ga Pd Ga Pd Pd Pd Ga Ga Ga Pd Ga Pd Pd Pd Ga Ga Ga Pd Ga Pd Pd Pd Ga Ga Ga Pd Ga Pd Pd Pd Ga Ga Ga", "substrate_atoms": 96, "positions_from_the_learned_potential_A": [[-5.27, 0.15, 7.25], [-6.1, 2.64, 7.25], [-6.85, 4.29, 7.56], [-9.06, 1.79, 7.55], [-8.34, 3.38, 8.13], [-7.57, 0.88, 8.13], [-5.3, 1.56, 9.3], [-6.06, 4.06, 9.3], [-7.56, 2.21, 10.37], [-8.36, 4.71, 10.37], [-9.09, 1.32, 10.96], [-6.83, 3.82, 10.96], [-6.08, 0.43, 11.55], [-5.29, 2.93, 11.55], [-7.61, 3.59, 12.63], [-8.3, 1.09, 12.63], [-5.29, 4.26, 13.72], [-6.08, 1.76, 13.72], [-6.82, 3.37, 14.29], [-9.09, 0.86, 14.29], [-8.36, 2.48, 14.85], [-7.54, 4.99, 14.85], [-5.29, 0.64, 16.02], [-5.99, 3.18, 15.94], [-7.55, 1.29, 16.98], [-8.36, 3.8, 16.98], [-9.03, 0.38, 17.63], [-6.83, 2.94, 17.55], [-6.11, 4.55, 18.28], [-5.31, 2.08, 18.21], [-7.64, 2.55, 19.13], [-8.5, 0.1, 19.39], [-0.72, 0.15, 7.25], [-1.55, 2.64, 7.25], [-2.31, 4.29, 7.56], [-4.51, 1.79, 7.55], [-3.8, 3.38, 8.13], [-3.02, 0.88, 8.13], [-0.76, 1.56, 9.3], [-1.51, 4.06, 9.3], [-3.01, 2.21, 10.37], [-3.81, 4.71, 10.37], [-4.54, 1.32, 10.96], [-2.28, 3.82, 10.96], [-1.53, 0.43, 11.55], [-0.75, 2.93, 11.55], [-3.07, 3.59, 12.63], [-3.76, 1.09, 12.63], [-0.74, 4.26, 13.72], [-1.53, 1.76, 13.72], [-2.27, 3.37, 14.31], [-4.55, 0.87, 14.31], [-3.79, 2.47, 14.91], [-3.03, 4.97, 14.9], [-0.84, 0.67, 15.95], [-1.51, 3.14, 16.0], [-3.01, 1.38, 17.16], [-3.78, 3.88, 17.13], [-4.52, 0.46, 17.75], [-2.23, 2.98, 17.73], [-1.57, 4.63, 18.3], [-0.71, 2.06, 18.34], [-2.97, 2.96, 19.41], [-3.96, 0.46, 19.53], [-9.81, 0.15, 7.25], [-10.65, 2.64, 7.25], [-11.4, 4.29, 7.56], [-13.61, 1.79, 7.55], [-12.89, 3.38, 8.13], [-12.12, 0.88, 8.13], [-9.85, 1.56, 9.3], [-10.61, 4.06, 9.3], [-12.1, 2.21, 10.37], [-12.91, 4.71, 10.37], [-13.64, 1.32, 10.96], [-11.38, 3.82, 10.96], [-10.62, 0.43, 11.55], [-9.84, 2.93, 11.55], [-12.16, 3.59, 12.63], [-12.85, 1.09, 12.63], [-9.84, 4.26, 13.72], [-10.63, 1.76, 13.72], [-11.37, 3.37, 14.29], [-0.01, 0.86, 14.29], [-12.92, 2.48, 14.84], [-12.11, 4.98, 14.85], [-9.87, 0.62, 15.96], [-10.61, 3.1, 15.95], [-12.16, 1.28, 17.01], [-12.95, 3.8, 16.95], [-0.06, 0.43, 17.59], [-11.48, 2.88, 17.61], [-10.6, 4.43, 18.12], [-9.91, 1.93, 18.17], [-12.02, 2.71, 19.38], [-12.86, 4.94, 19.11], [-4.08, 0.89, 33.0], [-2.02, 4.47, 33.07], [-8.29, 2.01, 32.47], [-6.5, 4.52, 32.18], [-3.82, 3.47, 31.48], [-5.92, 2.02, 31.73], [-3.13, 1.09, 30.78], [-8.19, 3.53, 30.45], [-7.51, 0.99, 29.79], [-5.45, 4.48, 29.83], [-4.85, 2.03, 29.09], [-3.1, 4.51, 28.79], [-7.23, 3.49, 28.1], [-2.47, 1.97, 28.1], [-6.55, 1.04, 27.45], [-4.81, 3.53, 27.01], [-4.1, 0.96, 26.38], [-2.05, 4.46, 26.38], [-8.25, 2.03, 25.64], [-6.52, 4.53, 25.4], [-3.81, 3.43, 24.65], [-5.89, 1.95, 24.68], [-3.15, 0.94, 24.0], [-8.24, 3.55, 23.66], [-7.51, 1.03, 22.95], [-5.51, 4.41, 22.99], [-4.87, 1.9, 22.25], [-3.23, 4.34, 21.91], [-7.31, 3.57, 21.39], [-2.5, 1.65, 21.23], [-6.51, 0.94, 20.5], [-5.09, 3.45, 20.22], [-10.9, 0.89, 33.0], [-8.84, 4.47, 33.07], [-1.47, 2.01, 32.47], [-13.32, 4.52, 32.18], [-10.64, 3.47, 31.48], [-12.74, 2.02, 31.73], [-9.95, 1.09, 30.78], [-1.37, 3.53, 30.45], [-0.69, 0.99, 29.79], [-12.27, 4.48, 29.83], [-11.67, 2.03, 29.09], [-9.92, 4.51, 28.79], [-0.41, 3.49, 28.1], [-9.29, 1.97, 28.1], [-13.37, 1.04, 27.45], [-11.63, 3.53, 27.01], [-10.92, 0.96, 26.38], [-8.87, 4.46, 26.38], [-1.43, 2.03, 25.64], [-13.36, 4.54, 25.35], [-10.7, 3.55, 24.67], [-12.69, 1.97, 24.65], [-9.97, 1.19, 24.01], [-1.39, 3.49, 23.5], [-0.73, 0.96, 23.01], [-12.33, 4.49, 22.72], [-11.56, 2.14, 22.17], [-9.89, 4.64, 22.14], [-0.59, 3.73, 21.02], [-9.69, 3.05, 20.3], [-13.58, 1.38, 20.7], [-10.86, 0.67, 20.15]], "relaxed_positions_A": [[-5.27, 0.15, 7.25], [-6.1, 2.64, 7.25], [-6.85, 4.29, 7.56], [-9.06, 1.79, 7.55], [-8.34, 3.38, 8.13], [-7.57, 0.88, 8.13], [-5.3, 1.56, 9.3], [-6.06, 4.06, 9.3], [-7.56, 2.21, 10.37], [-8.36, 4.71, 10.37], [-9.09, 1.32, 10.96], [-6.83, 3.82, 10.96], [-6.08, 0.43, 11.55], [-5.29, 2.93, 11.55], [-7.61, 3.59, 12.63], [-8.3, 1.09, 12.63], [-5.29, 4.26, 13.72], [-6.08, 1.76, 13.72], [-6.81, 3.37, 14.29], [-9.1, 0.87, 14.29], [-8.36, 2.48, 14.84], [-7.55, 4.99, 14.84], [-5.3, 0.66, 16.03], [-5.99, 3.19, 15.96], [-7.56, 1.32, 16.97], [-8.33, 3.82, 16.97], [-9.01, 0.39, 17.65], [-6.82, 2.95, 17.57], [-6.13, 4.57, 18.31], [-5.31, 2.09, 18.23], [-7.67, 2.56, 19.13], [-8.54, 0.1, 19.43], [-0.72, 0.15, 7.25], [-1.55, 2.64, 7.25], [-2.31, 4.29, 7.56], [-4.51, 1.79, 7.55], [-3.8, 3.38, 8.13], [-3.02, 0.88, 8.13], [-0.76, 1.56, 9.3], [-1.51, 4.06, 9.3], [-3.01, 2.21, 10.37], [-3.81, 4.71, 10.37], [-4.54, 1.32, 10.96], [-2.28, 3.82, 10.96], [-1.53, 0.43, 11.55], [-0.75, 2.93, 11.55], [-3.07, 3.59, 12.63], [-3.76, 1.09, 12.63], [-0.74, 4.26, 13.72], [-1.53, 1.76, 13.72], [-2.28, 3.38, 14.31], [-4.55, 0.87, 14.32], [-3.8, 2.47, 14.91], [-3.03, 4.98, 14.91], [-0.85, 0.68, 15.95], [-1.51, 3.16, 16.01], [-3.02, 1.39, 17.15], [-3.79, 3.88, 17.14], [-4.52, 0.47, 17.76], [-2.24, 2.98, 17.73], [-1.58, 4.63, 18.29], [-0.7, 2.06, 18.34], [-2.97, 2.95, 19.42], [-3.87, 0.47, 19.5], [-9.81, 0.15, 7.25], [-10.65, 2.64, 7.25], [-11.4, 4.29, 7.56], [-13.61, 1.79, 7.55], [-12.89, 3.38, 8.13], [-12.12, 0.88, 8.13], [-9.85, 1.56, 9.3], [-10.61, 4.06, 9.3], [-12.1, 2.21, 10.37], [-12.91, 4.71, 10.37], [-13.64, 1.32, 10.96], [-11.38, 3.82, 10.96], [-10.62, 0.43, 11.55], [-9.84, 2.93, 11.55], [-12.16, 3.59, 12.63], [-12.85, 1.09, 12.63], [-9.84, 4.26, 13.72], [-10.63, 1.76, 13.72], [-11.37, 3.37, 14.29], [-0.01, 0.86, 14.29], [-12.92, 2.48, 14.84], [-12.1, 4.99, 14.85], [-9.87, 0.63, 15.96], [-10.6, 3.1, 15.96], [-12.17, 1.28, 17.01], [-12.94, 3.81, 16.93], [-0.08, 0.43, 17.59], [-11.47, 2.88, 17.61], [-10.59, 4.42, 18.12], [-9.92, 1.92, 18.18], [-12.04, 2.68, 19.38], [-12.89, 4.89, 19.11], [-4.07, 0.9, 33.02], [-2.0, 4.48, 33.09], [-8.28, 2.01, 32.49], [-6.49, 4.53, 32.2], [-3.81, 3.48, 31.5], [-5.91, 2.02, 31.75], [-3.12, 1.1, 30.8], [-8.18, 3.54, 30.47], [-7.49, 1.0, 29.81], [-5.43, 4.49, 29.85], [-4.84, 2.04, 29.11], [-3.09, 4.52, 28.81], [-7.22, 3.5, 28.12], [-2.46, 1.98, 28.12], [-6.53, 1.05, 27.47], [-4.8, 3.54, 27.03], [-4.08, 0.96, 26.4], [-2.04, 4.46, 26.4], [-8.24, 2.04, 25.66], [-6.5, 4.55, 25.43], [-3.82, 3.43, 24.66], [-5.88, 1.98, 24.71], [-3.15, 0.96, 24.03], [-8.22, 3.57, 23.69], [-7.48, 1.01, 22.99], [-5.48, 4.43, 23.01], [-4.87, 1.96, 22.23], [-3.21, 4.41, 21.91], [-7.31, 3.6, 21.37], [-2.5, 1.75, 21.32], [-6.55, 1.0, 20.53], [-5.08, 3.51, 20.24], [-10.89, 0.9, 33.02], [-8.82, 4.48, 33.09], [-1.46, 2.01, 32.49], [-13.31, 4.53, 32.2], [-10.63, 3.48, 31.5], [-12.73, 2.02, 31.75], [-9.94, 1.1, 30.8], [-1.36, 3.54, 30.47], [-0.67, 1.0, 29.81], [-12.26, 4.49, 29.85], [-11.66, 2.04, 29.11], [-9.91, 4.52, 28.81], [-0.4, 3.5, 28.12], [-9.28, 1.98, 28.12], [-13.36, 1.05, 27.47], [-11.62, 3.54, 27.03], [-10.91, 0.96, 26.4], [-8.86, 4.46, 26.4], [-1.41, 2.04, 25.66], [-13.35, 4.56, 25.38], [-10.7, 3.54, 24.66], [-12.69, 1.99, 24.68], [-9.96, 1.17, 24.03], [-1.39, 3.51, 23.54], [-0.71, 0.97, 23.03], [-12.31, 4.49, 22.79], [-11.55, 2.16, 22.14], [-9.86, 4.66, 22.13], [-0.57, 3.67, 21.05], [-9.71, 3.03, 20.32], [-13.57, 1.32, 20.72], [-10.9, 0.64, 20.15]], "largest_force_eV_per_A": 0.019}, "notes_on_the_results": {"warnings": ["The joined cell has rearranged, moving an atom of Ga in PdGa by 2.2 Å, and another search could end elsewhere."]}, "run_times": ["structure search with the learned potential PET-MAD and D3 (160 atoms): 586 s on 16 vCPUs (AMD EPYC).", "r²SCAN+rVV10 relaxation of a slab in our DFT code, 7 runs (64 to 160 atoms): 107 to 876 s each on 16 vCPUs (Intel Xeon).", "r²SCAN+rVV10 single point of a slab in our DFT code, 3 runs (160 atoms): 237 to 326 s each on 60 vCPUs (AMD EPYC, Intel Xeon).", "r²SCAN+rVV10 single point of a slab in our DFT code, 4 runs (64 to 96 atoms): 133 to 301 s each on 16 vCPUs (Intel Xeon)."]}